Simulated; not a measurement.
{"formula": "SrMgF4", "space_group": "Cmcm", "property": "electronic permittivity and Born charges", "method": {"name": "HSE06 perturbation theory, with the ions held, on the structure from r²SCAN", "program": "dft", "known_error": "In our tests of HSE06 on 19 crystals without moments, the electronic permittivity was typically 2% from the measured one, and at worst 35% too low."}, "notes": ["The indices and the reflectance, at normal incidence, hold well below the gap and above the vibrations, and the polarisability is by Clausius and Mossotti's relation. A single permittivity is a mean over directions, and the single index and the reflectance follow from the mean electronic permittivity. The principal indices are listed lowest first, and the birefringence is their spread.", "Tensors have x along a and y in the plane of a and b, and a Born tensor is that of the atom at its site's listed position, with a row for each direction of the field. An element's sites are numbered in the structure's order.", "The remaining notes are on the crystal's structure and ground state.", "A real form can lie above another if it is made at high pressure or temperature. DFT can also misrank two forms, as r²SCAN puts rutile above anatase, and hcp Co above bcc.", "The gap of a halide in r²SCAN is typically 25 to 35% too narrow, by our tests."], "caution": "Some of these results are doubtful; see the notes after them.", "values": {"electronic_permittivity": 2.04, "refractive_index": 1.43, "principal_refractive_indices": [1.41, 1.436, 1.436], "birefringence": 0.026, "reflectance_below_the_gap": 0.031, "electronic_polarisability_Å3_per_formula_unit": 4.97, "electronic_permittivity_tensor": [[2.06, 0, 0], [0, 1.99, 0], [0, 0, 2.06]], "born_charges_e": [{"site": "Sr", "mean": 2.44, "tensor": [[2.61, 0, 0], [0, 2.18, 0], [0, 0, 2.54]]}, {"site": "Mg", "mean": 1.97, "tensor": [[1.97, 0, 0], [0, 1.99, 0], [0, 0, 1.96]]}, {"site": "F1", "mean": -1.05, "tensor": [[-0.87, 0, 0], [0, -1.21, -0.17], [0, -0.17, -1.08]]}, {"site": "F2", "mean": -1.09, "tensor": [[-1.3, 0, 0], [0, -0.87, 0], [0, 0, -1.09]]}, {"site": "F3", "mean": -1.14, "tensor": [[-1.2, 0, 0], [0, -1.04, -0.03], [0, -0.06, -1.17]]}]}, "structure": {"cell": {"a": 4.031, "b": 14.581, "c": 5.511}, "sites": [["Sr", "4c", 0, 0.3358, 0.25], ["Mg", "4c", 0, 0.0904, 0.25], ["F", "4a", 0, 0, 0], ["F", "4c", 0, 0.6, 0.25], ["F", "8f", 0, 0.1873, 0.0014]], "relaxed_in": "r²SCAN", "starting_structure": "a calculated one from the Materials Project"}, "ground_state": {"method": "r²SCAN", "program": "dft", "energy_above_hull_meV_per_atom": 54, "magnetic_order": "none"}, "notes_on_the_results": {"notes": ["The structure's stability wasn't tested in HSE06. In r²SCAN a vibration at Γ is imaginary, at 111i cm⁻¹.", "The remaining notes are on the crystal's structure and ground state.", "Another structure of this formula, a measured one (COD 2012071) in space group P2_1, lies 38 meV per atom below the crystal."]}, "run_times": {"this_property": ["HSE06 single point (12 atoms, 20 k-points): 11 s on 16 vCPUs (AMD EPYC).", "HSE06 DFPT permittivity and Born charges with their ground state (12 atoms, 20 k-points, further k-points of its own for the field's response): 26 s on 16 vCPUs (AMD EPYC).", "Together these used 9.9 vCPU-minutes."]}}